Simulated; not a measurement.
{"property": "capture of carriers at a defect's level", "host": "α-Al₂O₃", "formula": "Al2O3", "space_group": "R-3c", "defect": "C on a site of Al next to Si on a site of Al", "symbol": "C_Al–Si_Al", "level": "(-1/-2)", "series": ["Capture at the levels of C_Al–Si_Al in α-Al₂O₃", "Capture at the (-1/-2) level of C_Al in α-Al₂O₃, alone and with a neighbouring defect", "Capture at the (-1/-2) level of Si_Al in α-Al₂O₃, alone and with a neighbouring defect"], "method": "Every value is calculated by DFT, and not measured, in our plane-wave PAW DFT code. Each is under its method's name: the screened hybrid HSE06; DD-r²SCAN, which is r²SCAN with a share of 1/ε∞ = 0.322 of unscreened exact exchange; the middle-range hybrid HISS; or plain r²SCAN, whose gap is too narrow. The cell has 190 sites, on r²SCAN's lattice, with one mean-value k-point and smooth cutoffs centred on 510 eV (HSE06 and HISS) and 540 eV (DD-r²SCAN and r²SCAN). Each charge's start came from a search of many sites, shapes and spins in r²SCAN and HSE06, on an earlier build. HSE06 relaxed those starts. To find two states that a downhill path joins, one charge's structure is then given the other charge and relaxed. Each method relaxed both states at those spins, and followed each along the line through the minima, with closed shells kept unpolarised. Lower electronic states were searched for at both minima's structures, and not at the other points. The points take a looser SCF tolerance than the default, which moved a test's energy by under 0.2 meV. Where the carrier leaves its orbital on the defect, the difference of the two curves is extended as a straight line. Levels have Kumagai and Oba's correction (Phys. Rev. B 89, 195205), and count from that method's own band edges. The ions beyond the cell are added, as a second vibration that a point charge displaces, to the relaxation energies, Huang–Rhys factors, light, barriers and cross-sections. Cross-sections follow Alkauskas, Yan and Van de Walle (Phys. Rev. B 90, 075202), on each method's anharmonic curves. All take HSE06's electron–phonon coupling with the bands within 26 meV of the edge, uncorrected for the cell's charge, and a point charge's Sommerfeld factor at HSE06's harmonic mean mass. That analysis is by our own code. There is no spin–orbit coupling, dispersion term, vibrational entropy or narrowing of the gap by vibrations.", "lab_check": {"result": "This kind missed most of the marks that were set before it was compared with measurements. Only its levels passed. The figures are HSE06's, mostly for Si, Ge and GaN, and no gate oxide or silicon nitride was checked.", "levels": "Passed in HSE06 and DD-r²SCAN, and missed in the other two. 55 of 57 were found, and missed by 0.13 eV on average (10% of the gap), and by up to 0.67. DD-r²SCAN's missed by 0.13, HISS's by 0.18 and r²SCAN's by 0.28. Differences within a host missed by 0.14 eV, which is 90% of their mean size, though those over 0.2 eV had the right sign in 93% of pairs. The only three in oxides (Ga₂O₃ and ZnO) were all about 0.4 eV too shallow (34 to 71% of their depth). HSE06's gaps of GaN and AlN are 8% too narrow, and the other hybrids' 5 to 16% too wide. Oxides' gaps may be further off.", "relaxation_energies": "Missed. 20 were too large by 0.17 eV on average (53% of the measured mean), as an offset and not a factor, and the other hybrids' were larger still. In GaN about 0.07 eV of that comes from how the measured ones are defined. Changes within a host were good to 28%, and those over 0.1 eV had the right sign in 96% of pairs. Ten phonon energies were 37% too low, largely as they leave out the ions beyond the cell.", "light": "Missed. All 16 energies were too low, by 0.45 eV on average (17%; DD-r²SCAN's missed by 12% and HISS's by 11%) and by up to 1.3 in ZnO, though changes over 0.2 eV within a host all had the right sign. Ten widths in GaN were within 11% on average, but their order was unreliable.", "cross_sections": "Missed badly. 30 of 44 got a value. The 16 that release under three times their relaxation energy were off by a median factor of 10, and by up to 10⁵. The other 14 were off by a median factor of about 6,000, and by up to 10¹⁰ or more, nearly all too low, as were all 7 at attractive centres.", "barriers": "Missed. The cross-sections' own had a value for only 11, which missed by 0.02 eV on average, or as much as their size. Of the 16 classical barriers on the curves, 8 were under 0.1 eV, and the rest were 0.12 to 2.3 eV. So a high barrier or a small cross-section here doesn't show that the real capture is slow."}, "known_error": "A random sample, of 69 levels of 25 defects, was repeated in HSE06 in a cell about twice as large, at one k-point. In gaps over 2 eV the levels moved by 0.3% of the gap on average, the relaxation energies by 1.5% of their mean and the barriers by 5% of theirs. In narrower gaps those were 1.3%, 7% and 27%, the last mostly in a few cases. Cross-sections typically moved under twofold, but at worst by over 10⁵ (in Ge). By the later, fuller set of those repeats, about one in nine distances between the minima, and one in seven Huang–Rhys factors, moved by 10% or more. Searching 26 crossings in all coordinates changed their barriers by about 20% of their mean, and lowered 5 by over 0.1 eV. In a small cell, VASP's HSE06 repeated 172 sums of the two relaxation energies to 0.3% of their mean in the wider gaps, and to 0.5% in the narrower. In one more it ended in another electronic state, and was 55% higher. A barrier that rests on an extended curve is rough. Searching 61 defects again, with three times the random moves, found a lower state at 7 of their 183 stable charges (4%).", "definitions": "Q is the mass-weighted distance along the straight line from the higher charge's minimum (x = 0) to the lower's (x = 1). A charge's relaxation energy is its energy at the other's structure above its own minimum. Its phonon energy is from the cell's curvature along Q about that minimum, and its Huang–Rhys factor counts the phonons in its relaxation. A barrier on the curves is the least classical energy at which the two states meet, with the carrier at its band's edge. Tunnelling or a crossing off the line can make a real activation energy far lower, and a repulsive centre's field adds to it. Marcus's is (released − λ)²/4λ, for the mean relaxation energy λ, where the two are within twofold. A capture is inverted if it releases more than the final charge's relaxation energy. Light's energies are vertical ones, between the level and that band's edge. They're given where they lie in the gap and both charges keep the carrier on the defect, and don't show that it glows. A width is at half height, for a Gaussian. It takes one vibration along the line for all those in the cell, and so is narrower than they would give wherever soft and stiff ones both take part. A cross-section is for direct capture by many phonons alone, into one final structure, and is the coefficient over √(3kT/m), with the density-of-states mass. It leaves out capture through excited or hydrogen-like states, other vibrations, Auger capture and light, so a real one can be far larger. The carrier is taken to be in its band, though many oxides trap holes by themselves. A host's atom between the sites, with an empty site beside it, has sometimes just swung aside by about 1 Å, with its bonds whole. A small v is a vacancy.", "notes_with_values_in_HSE06_unless_they_name_another_method": ["Some of these results are doubtful; see the notes after them."], "band_gap_eV": {"HSE06": 8.11, "DD-r²SCAN": 10.15, "HISS": 9.45, "r²SCAN": 7.15}, "level_above_valence_band_eV": {"HSE06": 5.72, "DD-r²SCAN": 6.95, "HISS": 6.54, "r²SCAN": 4.85}, "distance_between_the_minima_u½Å": {"HSE06": 3.69, "DD-r²SCAN": 3.63, "HISS": 3.7, "r²SCAN": 3.55}, "longest_move_of_an_atom_Å": {"HSE06": 0.47, "DD-r²SCAN": 0.46, "HISS": 0.47, "r²SCAN": 0.44}, "part_of_each_relaxation_energy_from_ions_beyond_the_cell_eV": 0.39, "states": [{"charge": -1, "net_spin_μB": 1, "structure_in_HSE06": "One C lies 0.77 Å from a 6-fold site of Al, with 2 O at 1.40 to 1.43 Å and 1 Si at 1.79 Å. One Si lies between the sites, with 3 O at 1.60 to 1.63 Å and 1 C at 1.79 Å. A 6-fold site of Al is empty, 3.36 Å from the C and 1.58 Å from the Si. Those two atoms are 1.79 Å apart.", "relaxation_energy_eV": {"HSE06": 2.77, "DD-r²SCAN": 2.85, "HISS": 2.97, "r²SCAN": 2.54}, "phonon_energy_meV": {"HSE06": 58, "DD-r²SCAN": 62, "HISS": 64, "r²SCAN": 54}, "Huang_Rhys_factor": {"HSE06": 45.0, "DD-r²SCAN": 43.0, "HISS": 44.0, "r²SCAN": 43.0}}, {"charge": -2, "net_spin_μB": 0, "structure_in_HSE06": "One C lies between the sites, with 1 O at 1.45 Å and 1 Si at 1.84 Å. One Si lies 0.76 Å from a 6-fold site of Al, with 3 O at 1.61 to 1.64 Å and 1 C at 1.84 Å. A 6-fold site of Al is empty, 3.71 Å from the C and 1.89 Å from the Si. Those two atoms are 1.84 Å apart.", "relaxation_energy_eV": {"HSE06": 2.28, "DD-r²SCAN": 2.36, "HISS": 2.3, "r²SCAN": 2.38}, "phonon_energy_meV": {"HSE06": 46, "DD-r²SCAN": 48, "HISS": 48, "r²SCAN": 46}, "Huang_Rhys_factor": {"HSE06": 45.0, "DD-r²SCAN": 44.0, "HISS": 43.0, "r²SCAN": 47.0}}], "electron_capture": {"reaction": "C_Al–Si_Al(-1) + e⁻ → C_Al–Si_Al(-2)", "centre": "repulsive", "energy_released_eV": {"HSE06": 2.39, "DD-r²SCAN": 3.2, "HISS": 2.91, "r²SCAN": 2.31}, "barrier_on_the_curves_eV": {"HSE06": 0.0, "r²SCAN": 0.0}, "Marcus's_barrier_eV": {"HSE06": 0.0, "DD-r²SCAN": 0.03, "HISS": 0.01, "r²SCAN": 0.0}, "emitted_light_eV": {"HSE06": 0.11, "DD-r²SCAN": 0.83, "HISS": 0.61}, "its_width_at_0_K_eV": {"DD-r²SCAN": 0.66}, "absorbed_light_that_frees_the_carrier_eV": {"HSE06": 5.16, "DD-r²SCAN": 6.05, "HISS": 5.87, "r²SCAN": 4.84}, "direct_multiphonon_cross_section_at_300_K_cm²": {"HSE06": 9.2e-18, "DD-r²SCAN": 3e-19, "HISS": 1.3e-18, "r²SCAN": 9.1e-18}, "its_range_among_the_hybrids_in_decades": 1.5, "in_HSE06": {"coupling_eV_per_u½Å": 0.0078, "coupling_taken_at": "C_Al–Si_Al(-2)", "Sommerfeld_factor_at_300_K": 0.011, "coefficient_at_300_K_cm³_per_s": 1.7e-10, "cross_section_cm²": {"150 K": 2.6e-18, "450 K": 1.5e-17}, "its_activation_energy_near_300_K_eV": 0.04}}, "hole_capture": {"reaction": "C_Al–Si_Al(-2) + h⁺ → C_Al–Si_Al(-1)", "centre": "attractive", "energy_released_eV": {"HSE06": 5.72, "DD-r²SCAN": 6.95, "HISS": 6.54, "r²SCAN": 4.85}, "barrier_rests_on_an_extended_curve_in": "DD-r²SCAN and r²SCAN", "barrier_on_the_curves_eV": {"HSE06": "not found, as too few points count", "DD-r²SCAN": "over 2.5", "HISS": "not found, as too few points count"}, "Marcus's_barrier_eV": {"HSE06": 1.01, "DD-r²SCAN": 1.81, "HISS": 1.45, "r²SCAN": 0.58}, "emitted_light_eV": {"HSE06": 2.95, "DD-r²SCAN": 4.1, "HISS": 3.57, "r²SCAN": 2.31}, "its_width_at_0_K_eV": {"HSE06": 0.7, "DD-r²SCAN": 0.7, "HISS": 0.7, "r²SCAN": 0.7}, "absorbed_light_that_frees_the_carrier_eV": {"HSE06": 8.0, "DD-r²SCAN": 9.32, "HISS": 8.83}, "doubts_on_the_cross_section": "An attractive centre often captures much faster through its hydrogen-like states.", "direct_multiphonon_cross_section_at_300_K_cm²": {"DD-r²SCAN": "under 1e-24", "r²SCAN": 2.2e-20}, "in_HSE06": {"coupling_eV_per_u½Å": 0.082, "coupling_taken_at": "C_Al–Si_Al(-1)", "Sommerfeld_factor_at_300_K": 31.0}}, "agreement_between_methods": {"the_level_lies": {"in the gap's upper half": "HSE06, DD-r²SCAN, HISS and r²SCAN"}, "the_lower_barrier_on_the_curves_is": {"the electron's": "DD-r²SCAN and r²SCAN"}, "the_electron's_capture_is": {"inverted": "HSE06, DD-r²SCAN and HISS", "not inverted": "r²SCAN"}, "the_hole's_capture_is": {"inverted": "HSE06, DD-r²SCAN, HISS and r²SCAN"}, "range_of_λ_among_the_hybrids_as_percent_of_its_mean": 4}, "atoms_in_HSE06": {"orbital_that_takes_the_carrier": "By Löwdin's projections at x = 0.5 and one k-point, which can make like atoms differ, it has 65% on C1 (mostly p), 9% on O9 (mostly p), 7% on O1 (mostly p) and 6% on O2 (mostly p), and 1% on the half of the atoms that is furthest from the defect.", "bonds_and_near_distances_that_change_most_Å_from_-1_to_-2": ["O2–C1 1.430 → 2.100", "O1–Al2 2.296 → 2.041", "Al1–O2 2.075 → 1.853", "Al3–O2 2.005 → 1.804", "Al4–O1 2.098 → 1.963", "Al5–O10 1.954 → 2.063"], "columns": "atom | place at x = 0, in Å from the defect's middle | move to x = 1, in Å | moments at x = 0 and 1, in μB | Bader charges likewise", "nearest_atoms": ["C1 | -0.09 -0.20 1.70 | 0.31 0.02 0.35 | 0.58 0.00 | 0.32 -0.32", "Si1 | 0.04 0.10 -0.06 | -0.01 0.01 0.30 | 0.03 0.00 | 3.25 3.21", "O1 | 0.74 -1.29 1.98 | 0.28 -0.08 -0.05 | 0.10 0.00 | -1.45 -1.49", "O2 | -1.49 -0.17 1.98 | -0.38 0.10 -0.12 | 0.08 0.00 | -1.47 -1.60", "O3 | -0.70 1.49 -0.36 | 0.00 -0.03 0.09 | 0.00 0.00 | -1.71 -1.71", "O4 | 1.62 0.05 -0.37 | -0.03 0.01 0.07 | 0.00 0.00 | -1.71 -1.71", "O5 | -0.81 -1.24 -0.44 | 0.05 0.03 0.14 | 0.02 0.00 | -1.70 -1.71", "O6 | 1.09 1.58 -2.54 | -0.01 0.00 -0.01 | 0.00 0.00 | -1.70 -1.70", "O7 | -1.76 0.25 -2.54 | 0.00 0.00 0.00 | 0.00 0.00 | -1.70 -1.70", "O8 | 0.82 -1.55 -2.54 | 0.00 0.01 0.00 | 0.00 0.00 | -1.70 -1.70", "O9 | 0.90 1.86 1.88 | 0.04 -0.02 -0.03 | 0.10 0.00 | -1.66 -1.62", "Al1 | -2.38 -1.35 0.54 | -0.02 0.07 0.03 | 0.01 0.00 | 2.58 2.59", "Al2 | 2.50 -1.30 0.51 | 0.00 -0.01 0.02 | 0.00 0.00 | 2.58 2.58", "Al3 | -2.30 1.51 2.74 | -0.03 -0.04 -0.06 | 0.01 0.00 | 2.59 2.59", "Al4 | 2.42 -1.27 3.23 | 0.06 -0.04 0.00 | 0.01 0.00 | 2.58 2.58", "Al5 | 0.04 0.10 4.89 | 0.01 -0.01 -0.18 | 0.01 0.00 | 2.59 2.59", "O10 | 0.78 1.36 6.18 | -0.01 0.00 -0.03 | 0.00 0.00 | -1.73 -1.72"]}, "curves_in_HSE06": {"columns": "x | Q in u½Å | the cell's energy in eV above its own minimum, of C_Al–Si_Al(-1) | of C_Al–Si_Al(-2). Brackets mark a point that the curve leaves out, as one charge's electrons are changing their state there or before it, and a dash one that wasn't obtained.", "points": ["-0.57 | -2.10 | 2.607 | (6.117)", "-0.43 | -1.60 | 1.419 | 4.652", "-0.30 | -1.10 | 0.622 | 3.480", "-0.19 | -0.72 | 0.242 | 2.770", "0.00 | 0.00 | 0.000 | 1.884", "0.25 | 0.92 | 0.265 | 1.232", "0.50 | 1.84 | 0.831 | 0.695", "0.75 | 2.77 | 1.532 | 0.204", "1.00 | 3.69 | 2.373 | 0.000", "1.21 | 4.47 | 3.217 | 0.163", "1.41 | 5.19 | 4.100 | 0.604", "1.62 | 5.97 | (5.227) | 1.403", "1.84 | 6.77 | (6.651) | 2.607"]}, "host_crystal": {"primitive_cell_Å": ["-4.7596 0.0000 0.0000", "2.3798 -4.1219 0.0000", "-2.3798 1.3740 4.3321"], "supercell_matrix": [[-2, -3, -1], [0, 2, -1], [3, 0, -1]], "nearest_image_Å": 12.7, "means_over_directions_in_r²SCAN": {"optical_permittivity": 3.1, "static_permittivity": 10.1, "mean_longitudinal_optical_phonon_meV": 108}, "masses_of_one_band_and_valley_in_HSE06": {"electron": {"density_of_states": 0.38, "harmonic_mean": 0.38}, "hole": {"density_of_states": 2.1, "harmonic_mean": 0.9}}}, "notes_on_the_results": {"notes_with_values_in_HSE06_unless_they_name_another_method": ["In C_Al–Si_Al(-1), Si has left its site.", "In C_Al–Si_Al(-2), C has left its site.", "At its own structure C_Al–Si_Al(-2) has a lower electronic state than the one whose values are given: by 0.02 eV in DD-r²SCAN (net spin 0 μB).", "When the lowest C_Al–Si_Al(-2) was given a hole, it relaxed to a state 0.86 eV above the lowest C_Al–Si_Al(-1)."]}, "run_times": ["HSE06 relaxation and search for lower electronic states in our DFT code, 4 runs (190 atoms): 22 to 31 s each on one H100.", "HSE06 in our DFT code: both charges' relaxations, the points of both curves, and the searches for lower electronic states (190 atoms): 146 s on one H100.", "HSE06 relaxation of the perfect supercell, and band edges in the primitive cell, in our DFT code (190 atoms): 22 s on one H200.", "HSE06 electron–phonon couplings with the band edges in our DFT code (190 atoms): 107 s on one H100.", "DD-r²SCAN in our DFT code: both charges' relaxations, the points of both curves, and the searches for lower electronic states (190 atoms): 476 s on one H100.", "DD-r²SCAN relaxation of the perfect supercell, and band edges in the primitive cell, in our DFT code (190 atoms): 14 s on one H200.", "HISS in our DFT code: both charges' relaxations, the points of both curves, and the searches for lower electronic states (190 atoms): 282 s on one H100.", "HISS relaxation of the perfect supercell, and band edges in the primitive cell, in our DFT code (190 atoms): 28 s on one H200.", "r²SCAN in our DFT code: both charges' relaxations, the points of both curves, and the searches for lower electronic states (190 atoms): 783 s on 32 vCPUs (AMD EPYC 9755).", "r²SCAN relaxation of the perfect supercell, and band edges in the primitive cell, in our DFT code (190 atoms): 12 s on 32 vCPUs (AMD EPYC)."]}